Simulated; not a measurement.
{"formula": "CaRhSb2", "space_group": "P4/nmm", "property": "optical response and colour of a metal", "method": {"name": "r²SCAN", "program": "dft", "known_error": "In our tests on 21 metals, its reflectance near 633 nm missed the measured one by 4 percentage points in the median, but by 19 to 28 in copper, TiN and AuAl₂, and in an earlier test by 38 in VN."}, "notes": ["The spectrum is that of independent particles, without local fields or spin–orbit coupling. The free electrons' damping isn't calculated, but taken as 0.1 eV. The transitions between bands are smeared by 0.1 eV, and their lifetimes, which would smooth peaks and dips, are left out.", "A reflectance is a flat surface's at normal incidence, and the colour is that of its mirror reflection in daylight. They and ε are means over polarisations. The film is free-standing and has that mean ε, and the sunlight is AM1.5G. The sphere is far smaller than the wavelength, and a value for a range is a mean over photon energy. The dip is the lowest clear local minimum from 390 to 750 nm, and its place is only rough.", "These are the figures of the magnetic order that is given, and can change much with that order. The plasma energy and colour can be far off if the moments are false.", "The lowest plasmon is taken as the first energy at which ε₁ rises through zero with an ε₂ under 2, or under 5 if that zero is sharp. The strongest peak of energy loss can lie far higher. Over 8 eV ε₁ often grazes zero, so the plasmon can be many eV wide, and another zero could have counted. Its energy hasn't been tested against measurement."], "caution": "The crystal's structure or ground state is in some doubt; see the notes after the results.", "values": {"unscreened_plasma_energy_of_free_electrons_eV": 5.26, "least_unscreened_plasma_energy_over_polarisations_eV": 1.43, "polarisation_of_plasmon_and_onset": "across c", "lowest_plasmon_eV": 14.45, "interband_onset_eV": null, "reflectance_percent": {"450 nm": 45, "550 nm": 61, "633 nm": 58, "650 nm": 58}, "permittivity_at_633_nm": {"ε1": -5.4, "ε2": 16}, "dip_in_reflectance": {"wavelength_nm": 420, "reflectance_percent": 38}, "interband_ε2": {"0.5 eV": 32, "0.75 eV": 27, "1 eV": 40, "1.25 eV": 22, "1.5 eV": 14, "2 eV": 16, "3 eV": 7.2, "5 eV": 8.0}, "plasmonic_quality_−ε1/ε2_at_633_nm": 0.33, "colour_CIELAB": {"L*": 82, "a*": -5, "b*": 14, "C*": 14}, "sunlight_absorbed_by_an_opaque_piece_percent": 37, "daylight_through_a_10_nm_film_percent": 33, "width_of_hyperbolic_range_eV": 0.41, "absorption_of_a_small_sphere_in_water_um2_per_um3": {"400 to 700 nm": 24, "700 to 1350 nm": 4.7}, "mean_interband_ε2_from_800_to_2500_nm": 27}, "structure": {"origin_choice": 2, "cell": {"a": 4.361, "c": 10.179}, "sites": [["Ca", "2c", 0.25, 0.25, 0.2534], ["Rh", "2a", 0.75, 0.25, 0], ["Sb", "2b", 0.75, 0.25, 0.5], ["Sb", "2c", 0.25, 0.25, 0.8578]], "relaxed_in": "r²SCAN", "starting_structure": "a calculated one from the Alexandria database"}, "ground_state": {"method": "r²SCAN", "program": "dft", "energy_above_hull_meV_per_atom": 71, "magnetic_order": "ferromagnetic", "kind_of_order_is_decided_in_this_method": false}, "notes_on_the_results": {"notes": ["The free electrons' plasma energy is 5.26 eV (6.4 across c and 1.4 along c). The plasmon is given for light polarised across c, where the crystal conducts best. That polarisation's ε₁ first rises through zero at 4.54 eV, but with an ε₂ of 4.1 that is too damped to count as a plasmon. With such a loss a zero counts only if its width is under a fifth of its energy, and this one's width is 1.53 eV. The lowest zero that is sharp, or has little loss, is the plasmon at 14.45 eV.", "Up to 8 eV, the mean ε₂ of the transitions between bands has local peaks of 40 at 1.0 eV and 7.9 at 5.0 eV. For light polarised across c, the ε₂ of the transitions between bands is already over 1 at 0.3 eV, the lowest energy that is looked at, so no onset is given. A clear window, in which it stays under 1 just above the plasmon, is looked for only where the plasmon lies under 5 eV.", "At 633 nm, depending on the polarisation, it reflects 61% across c and 53% along c, a contrast of 7 points by the unrounded values.", "Between 0.5 and 5 eV, a small sphere of it in water absorbs with its most prominent peak at 4.16 eV, where its cross-section for each volume is 72 μm² per μm³ and ε is −2.2 + 4.3i for the polarisation that absorbs most. The sphere's plasmon needs ε₁ near −3.5 and a small ε₂.", "From 0.37 eV to 0.78 eV the crystal is hyperbolic: ε₁ is negative for one polarisation and positive for another, and in both larger in size than ε₂. The loss matters least at 0.46 eV, where ε is −168 + 87i across c and 18 + 9.5i along c. Its lower end is set by the positive ε₁, and just beyond it ε is 11 + 12i along c. Its upper end is set by the negative ε₁, and just beyond it ε is −46 + 47i across c.", "The remaining notes are on the crystal's structure and ground state.", "The magnetic order is undecided, since the lowest states are too close to rank with confidence. DFT often gives a metal weak moments that the real one lacks, so this one's may not be real."]}, "run_times": {"this_property": ["r²SCAN single point with independent-particle optics (8 atoms, 512 k-points, 135 bands, k·p interpolation between the k-points, spin-polarised): 4.4 min on 4 vCPUs (AMD EPYC)."]}}